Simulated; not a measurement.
{"formula": "K2CrO4", "space_group": "Pnma", "property": "the cohesive energy", "method": {"name": "diffusion Monte Carlo on cohesion, starting from the crystal as relaxed in r²SCAN", "program": "QMCPACK 4.4.0; Quantum ESPRESSO 7.5", "as_run": ["QMCPACK calculated the energy by diffusion Monte Carlo, with the nodes of LDA's orbitals, for the structure that r²SCAN relaxed, and moved no atom."], "by_quantity": ["cohesive energy: diffusion Monte Carlo"], "in_general": "Fixed-node diffusion Monte Carlo on LDA's orbitals with ccECP pseudopotentials, extrapolated from two supercells and two time steps, without vibrations or spin–orbit coupling. In our tests this set-up missed twelve simple crystals' measurements without zero-point energy (Goldzak et al., 2022) by 0.05 eV per atom on average and 0.12 at most. r²SCAN's average was 0.06. This set-up missed some compounds of Ti or later groups' metals by up to 0.8. Quantum ESPRESSO gives the crystal's orbitals and size corrections, and QMCPACK its energy. The free atoms are QMCPACK's on PySCF's orbitals, or PySCF's alone for H, Li, Be, Na and Mg. Our own scripts extrapolate the energies.", "caveats": ["In our tests, compounds of V, Cr and Fe were bound too weakly, by up to 2.4 eV for each such atom, so the cohesive energy of K₂CrO₄ may be up to 0.34 eV per atom too low, beyond its error.", "The error is that of the walks' statistics and of the extrapolation from two supercells to an endless crystal, with an allowance for the fixed nodes and the pseudopotentials. That allowance, 0.06 eV per atom, mostly cancels between two forms of one formula. But a run scatters by about 0.02, or about its statistical error where that is larger, and such scatter doesn't cancel."]}, "notes": ["QMCPACK calculated the energy by diffusion Monte Carlo, with the nodes of LDA's orbitals, for the structure that r²SCAN relaxed, and moved no atom.", "The error is that of the walks' statistics and of the extrapolation from two supercells to an endless crystal, with an allowance for the fixed nodes and the pseudopotentials. That allowance, 0.06 eV per atom, mostly cancels between two forms of one formula. But a run scatters by about 0.02, or about its statistical error where that is larger, and such scatter doesn't cancel. The statistical error is a chosen aim, which longer walks would lower."], "caution": "Some of these results are doubtful; see the notes after them.", "values": {"cohesive_energy_by_diffusion_Monte_Carlo_in_eV_per_atom": 4.17, "correction_by_diffusion_Monte_Carlo_to_the_cohesive_energy_in_eV_per_atom": null}, "structure": {"cell": {"a": 7.632, "b": 5.857, "c": 10.349}, "sites": [["K", "4c", 0.0125, 0.25, 0.1978], ["K", "4c", 0.3363, 0.25, 0.9157], ["Cr", "4c", 0.2713, 0.25, 0.5782], ["O", "4c", 0.1996, 0.25, 0.4282], ["O", "4c", 0.4856, 0.25, 0.581], ["O", "8d", 0.1962, 0.0214, 0.6513]], "relaxed_in": "r²SCAN", "starting_structure": "a measured one from the Crystallography Open Database"}, "notes_on_the_results": {"notes": ["Cohesive energy by diffusion Monte Carlo: 4.17 ± 0.08 eV per atom, from free atoms with the same pseudopotentials, without zero-point motion.", "r²SCAN itself gives 4.51 eV per atom. The difference, −0.34, doesn't count as a correction, since this set-up may have a larger error for such a compound.", "The walks were in supercells of 28 and 84 atoms at a time step of 0.025 Ha⁻¹, and in the smaller at 0.05 too. Their cohesive energies were first corrected in LDA, by +0.013 and +0.000 eV per atom for their k-points, and by −0.233 and −0.078 for their size, after Kwee, Zhang and Krakauer (2008). The extrapolation to an endless crystal then changes the larger's by +0.020, and that to no time step by −0.068. The walks' statistics alone give an error of 0.040. In our tests, compounds of V, Cr and Fe were bound too weakly, by up to 2.4 eV for each such atom, so the cohesive energy of K₂CrO₄ may be up to 0.34 eV per atom too low, beyond its error."], "on_the_method": {"uncertainty_of_the_calculation": {"cohesive energy": "0.08 eV per atom"}}}, "run_times": {"this_calculation": ["Quantum ESPRESSO, LDA ground states without and with the KZK finite-size correction (28 atoms, 32 k-points, 420 Ry cutoff): 40 min on 32 vCPUs (Intel Xeon)."]}}